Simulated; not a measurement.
{"formula": "NiRhIr6", "space_group": "P4/mmm", "property": "electric field gradients and quadrupole couplings", "method": {"name": "r²SCAN", "program": "our DFT code", "known_error": "These runs use our DFT code's usual PAW data, as the ground state did."}, "notes": ["The gradients are for atoms at rest. Vzz is the tensor's principal value of largest size. A coupling is the size of eQVzz/h, for the isotope's tabulated quadrupole moment Q (Stone, IAEA, INDC(NDS)-0833, 2021). A site's number counts its element's sites in the structure's order.", "Spin–orbit coupling is left out, which can move the gradients at and beside Ir. In our tests it moved some heavy elements' by next to nothing, and Bi's in Bi₂Se₃ by over half.", "The gradients are those of the magnetic state, whose order, uneven filling of the orbitals or slight distortion can give a site a gradient or an asymmetry that the structure's symmetry forbids. Where it makes a site's atoms differ, the largest is given. An NQR line leaves out the hyperfine field of that order, which would split it.", "The remaining notes are on the crystal's structure and ground state.", "r²SCAN can give a metal moments that are too large, or that the real one lacks, and can choose the wrong order."], "caution": "Some of these results are doubtful; see the notes after them.", "structure": {"cell": {"a": 3.814, "c": 7.587}, "sites": [["Ni", "1a", 0, 0, 0], ["Rh", "1b", 0, 0, 0.5], ["Ir", "1c", 0.5, 0.5, 0], ["Ir", "1d", 0.5, 0.5, 0.5], ["Ir", "4i", 0, 0.5, 0.2477]], "relaxed_in": "r²SCAN", "starting_structure": "a calculated one from the Alexandria database"}, "values": {"sites": {"Ni": {"Vzz_1e21_V_per_m2": -0.68, "asymmetry": 0.0, "isotope": "61Ni", "quadrupole_coupling_size_MHz": 2.67, "highest_NQR_line_MHz": 1.34}, "Rh": {"Vzz_1e21_V_per_m2": 0.66, "asymmetry": 0.0}, "Ir1": {"Vzz_1e21_V_per_m2": -6.73, "asymmetry": 0.0, "Vzz_axis": "along c", "isotope": "191Ir", "quadrupole_coupling_size_MHz": 133, "highest_NQR_line_MHz": 66.4}, "Ir2": {"Vzz_1e21_V_per_m2": -1.28, "asymmetry": 0.0, "Vzz_axis": "along c", "isotope": "191Ir", "quadrupole_coupling_size_MHz": 25.3, "highest_NQR_line_MHz": 12.6}, "Ir3": {"Vzz_1e21_V_per_m2": -4.59, "asymmetry": 0.09, "Vzz_axis": "at right angles to c", "isotope": "191Ir", "quadrupole_coupling_size_MHz": 90.6, "highest_NQR_line_MHz": 45.3}}}, "ground_state": {"method": "r²SCAN", "program": "our DFT code", "energy_above_hull_meV_per_atom": 50, "magnetic_order": "antiferromagnetic"}, "notes_on_the_results": {"notes": ["At Ir1, a coarser mesh of k-points changes the gradient by 6%.", "At Ir2, a coarser mesh of k-points changes the gradient by 10%.", "At Ir3, a coarser mesh of k-points changes the gradient by 5%.", "By Löwdin's projections in our DFT code, Ir1's d orbitals hold 7.89 electrons, and dxy + dx²−y² − (dxz + dyz)/2 − dz² is +0.07, with z along the axis of Vzz; Ir2's d orbitals hold 7.88 electrons, and dxy + dx²−y² − (dxz + dyz)/2 − dz² is +0.03, with z along the axis of Vzz; Ir3's d orbitals hold 7.88 electrons, and dxy + dx²−y² − (dxz + dyz)/2 − dz² is +0.05, with z along the axis of Vzz. These counts move charge from anions to cations, so they compare only between sites with like neighbours, and to about 0.03 electron. A positive imbalance makes Vzz more positive, but uneven p orbitals, which aren't counted, often outweigh it.", "The gradient at Ir1, Ir2 and Ir3 is less sure than the known error says.", "The gradient at Ni is less sure than the known error says. In our repeats of gradients over 0.3 × 10²¹ V/m² that passed our other checks, our DFT code's and VASP's sizes differed by over a quarter at 17 of 48 sites of Ni, against 4% of the sites of most other elements.", "At Ni and Rh, a coarser mesh of k-points may change the gradient by up to a quarter, or by 0.04 × 10²¹ V/m² where it is small."]}, "run_times": {"this_property": ["Our DFT code, r²SCAN single point with electric field gradients (16 atoms, 864 k-points, spin-polarised): 2.5 min on 16 vCPUs (Intel Xeon).", "Our DFT code, r²SCAN single point with electric field gradients on a coarser k-mesh as a check (16 atoms, 392 k-points, spin-polarised): 2.0 min on 4 vCPUs (Intel Xeon).", "Our DFT code, r²SCAN single point (16 atoms, 392 k-points, spin-polarised): 46 s on 16 vCPUs (AMD EPYC).", "Together these used 61 vCPU-minutes."]}}